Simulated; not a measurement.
{"formula": "MnAu5Zn6", "space_group": "Immm", "property": "Mössbauer parameters", "of": {"nucleus": "197Au"}, "method": {"name": "r²SCAN", "program": "dft", "known_error": "Those of linear gold(I) were 11 to 38% too small, and those of square-planar gold(III) up to 1.9 mm/s off, most of all where the measured one is near zero. These runs use the DFT code's usual PAW data, as the ground state did."}, "notes": ["The hyperfine field rests on the calculated magnetic order, leaves out its orbital and dipolar parts, which can be as large, and isn't given as a value. It has hardly been tested at this nucleus, and may be several times off.", "Spin–orbit coupling is left out, which can move the gradients at and beside Au. In our tests it moved some heavy elements' by next to nothing, and Bi's in Bi₂Se₃ by over half.", "The gradients are those of the magnetic state, whose order, uneven filling of the orbitals or slight distortion can give a site a gradient or an asymmetry that the structure's symmetry forbids.", "The line was fitted to shifts from −1.47 to +2.45 mm/s, so one outside that range may be further off.", "The remaining notes are on the crystal's structure and ground state.", "r²SCAN can give a metal moments that are too large, or that the real one lacks, and can choose the wrong order."], "values": {"sites": {"Au1": {"isomer_shift_mm_per_s": null, "quadrupole_splitting_mm_per_s": -0.26, "Vzz_1e21_V_per_m2": -2.39, "asymmetry": 0.51, "Vzz_axis": "along b", "contact_hyperfine_field_T": null}, "Au2": {"isomer_shift_mm_per_s": null, "quadrupole_splitting_mm_per_s": 1.04, "Vzz_1e21_V_per_m2": 9.82, "asymmetry": 0.07, "Vzz_axis": "along b", "contact_hyperfine_field_T": null}, "Au3": {"isomer_shift_mm_per_s": null, "quadrupole_splitting_mm_per_s": 0.59, "Vzz_1e21_V_per_m2": 5.39, "asymmetry": 0.43, "Vzz_axis": "along b", "contact_hyperfine_field_T": null}}}, "structure": {"cell": {"a": 4.129, "b": 7.279, "c": 12.378}, "sites": [["Mn", "2a", 0, 0, 0], ["Au", "2d", 0.5, 0, 0.5], ["Au", "4i", 0, 0, 0.3221], ["Au", "4j", 0.5, 0, 0.1519], ["Zn", "4h", 0, 0.2365, 0.5], ["Zn", "8l", 0, 0.2581, 0.1666]], "relaxed_in": "r²SCAN", "starting_structure": "a calculated one from the Alexandria database"}, "ground_state": {"method": "r²SCAN", "program": "dft", "energy_above_hull_meV_per_atom": 27, "magnetic_order": "ferromagnetic"}, "notes_on_the_results": {"notes": ["The parameters are for atoms at rest. Velocities are for the γ ray of 77.3 keV. The splitting has the sign of eQVzz, for the ground level's tabulated quadrupole moment Q of +547 mb (Stone, IAEA, INDC(NDS)-0833, 2021). A site's number counts its element's sites in the structure's order.", "At Au1 the isomer shift comes out as +1.95 mm/s.", "At Au1 the calculation gives a contact hyperfine field of +45.8 T, counted as positive along the crystal's net spin moment.", "At Au2 the isomer shift comes out as +2.02 mm/s.", "At Au2 the calculation gives a contact hyperfine field of +15.5 T, counted as positive along the crystal's net spin moment.", "At Au3 the isomer shift comes out as +2.71 mm/s.", "At Au3 the calculation gives a contact hyperfine field of −93.6 T, counted as positive along the crystal's net spin moment.", "By Löwdin's projections in the DFT code, Au1's d orbitals hold 9.77 electrons, and dxy + dx²−y² − (dxz + dyz)/2 − dz² is +0.01, with z along the axis of Vzz; Au2's d orbitals hold 9.78 electrons, and dxy + dx²−y² − (dxz + dyz)/2 − dz² is 0.00, with z along the axis of Vzz; Au3's d orbitals hold 9.75 electrons, and dxy + dx²−y² − (dxz + dyz)/2 − dz² is −0.02, with z along the axis of Vzz. These counts move charge from anions to cations, so they compare only between sites with like neighbours, and to about 0.03 electron. A positive imbalance makes Vzz more positive, but uneven p orbitals, which aren't counted, often outweigh it.", "The isomer shift is against a source in Pt, from the density at the nucleus by a straight line that is fitted to the measured shifts of 12 sites. It misses those by nearly a fifth of their range, so the shift isn't given as a value."]}, "run_times": {"this_property": ["r²SCAN single point with electric field gradients (12 atoms, 1,080 k-points, spin-polarised): 54 s on 16 vCPUs (Intel Xeon).", "r²SCAN single point with electric field gradients on a coarser k-mesh as a check (12 atoms, 480 k-points, spin-polarised): 82 s on 4 vCPUs (Intel Xeon).", "r²SCAN single point (12 atoms, 480 k-points, spin-polarised): 57 s on 16 vCPUs (Intel Xeon).", "Together these used 35 vCPU-minutes."]}}